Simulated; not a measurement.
{"material": "BaSn₀.₂₅Ti₀.₇₅O₃/SrSnO₃ on SrSnO₃(001)", "family": "junctions of perovskite oxides", "design": {"substrate": "SrSnO3", "face": "001", "first": "BaSn0.25Ti0.75O3", "second": "SrSnO3"}, "junction": "BaSn₀.₂₅Ti₀.₇₅O₃/SrSnO₃ on SrSnO₃(001)", "structure": "perovskite", "substrate": "SrSnO₃", "face": "(001)", "method": {"program": "dft", "version": "0.2.0 for most permittivities and relaxations of superlattices", "settings": "PAW at 520 eV. Each layer is relaxed in r²SCAN as a strained bulk crystal. Its band edges are those of a dielectric-dependent hybrid, which is PBE0 with its share of exact exchange set once to the inverse of the layer's electronic permittivity in r²SCAN. r²SCAN adds the shifts from a finer k-mesh and from spin–orbit coupling. The potentials at the atoms of an r²SCAN superlattice line up the two layers, whose middles are held while the interfaces relax, and the barriers are the mean of its two interfaces'."}, "check_against_measurements": {"summary": "The barrier for holes was compared with five measured junctions (Schafranek et al., 2011; Treske et al., 2015; Baniecki et al., 2017; Kim et al., 2019; Hoffmann et al., 2026), which are too few for a verdict. Two of the five are photoemission values that their authors think 0.3 and 0.4 eV too small, and two more junctions were left out since laboratories disagree. Its mean error was 0.58 eV in a value, more than the measured values' mean size of 0.34 eV, and 0.43 eV in a change between two junctions, which beats predicting no change (0.73 eV) only through one of the five. Two barriers calculated as 1.1 eV were measured as 0.16 and 0.30 eV, and one calculated as −0.54 eV as 0.15 eV. HSE06, which hadn't been chosen beforehand, did better on the same five, with 0.37 eV in a value and 0.16 eV in a change. The barrier for electrons did worse than predicting no change, with a mean error of 1.2 eV on six junctions, whose values were derived from valence offsets and gaps, or from tunnelling fits that their authors call underestimates (Kim et al., 2017 and 2019; Cho et al., 2021). Alloys and the gaps are unchecked.", "properties": {"barrier for holes": {"bar": "missed, with too few cases, an error in a change of 0.43 eV, against a bar of 0.35 and 0.73 for predicting no change, and an error in a value of 0.58 eV, against a bar of 0.17", "least_change_taken_as_resolved": "0.75 eV"}}, "failed": {"barrier for electrons": "an error in a change of 0.83 eV, against a bar of 0.13 and 0.27 for predicting no change"}}, "warnings": "An alloy is one small ordered cell, the interfaces are undoped, and the atoms don't vibrate. Whether a layer could be grown, or would relax its strain, separate or take another structure, is untested. Each bulk layer keeps a centre of inversion, so a ferroelectric is calculated unpolarised. The superlattice's free planes can polarise. In five junctions with a titanate, barring their moves in the plane changed the r²SCAN line-up by up to 0.05 eV. Relaxed in the DFT code's r²SCAN, eleven alloys' lattice constants lay from 0.1% below to 0.8% above the interpolated ones, so an alloy's strains can be out by that much. Two B cations in equal amounts are in rock-salt order, whose gap may be far from a random alloy's. The layers share an AO plane at one interface and a BO₂ plane at the other, and the barriers are the mean of the two. Those planes leave no charge even where the cations' valences differ, so any electron gas is left out.", "definitions": "The barrier for electrons is the second layer's conduction edge less the first's, and that for holes is the first's valence edge less the second's. Of the four methods, the last is the result, and the only one that the check against measurements speaks of. The substrate only sets the lattice in the plane. Strain is positive under tension, against a lattice that in an alloy is interpolated linearly between calculated ones.", "barriers_from_the_first_layer_into_the_second_eV": {"r²SCAN": {"electrons": 0.274, "holes": 0.123}, "HSE06": {"electrons": 0.028, "holes": 0.205}, "dielectric-dependent hybrid": {"electrons": 0.21, "holes": 0.602}, "that hybrid with spin–orbit coupling": {"electrons": 0.215, "holes": 0.609}}, "calculated_alignment": "straddling (type I)", "layers": [{"material": "BaSn₀.₂₅Ti₀.₇₅O₃", "is_an_ordered_model_of_an_alloy": true, "strains_along_the_cell_vectors_in_the_plane_percent": [0.46, 0.46], "principal_strains_in_the_plane_percent": [0.46, 0.46], "strain_along_the_growth_percent": -0.3, "mean_bonds_A": {"Sn–O": 2.073, "Ti–O": 2.0}, "mean_B_O_B_angles_degrees": {"in the plane": 180.0, "across the plane": 180.0}, "electronic_permittivity_r2scan": 5.4, "share_of_exact_exchange": 0.185, "orbitals_of_the_edges_r2scan": {"valence": {"O 2p": 0.998}, "conduction": {"Ti 3d": 1.0}}, "gap_eV": {"r²SCAN": 2.233, "HSE06": 3.309, "dielectric-dependent hybrid": 3.464, "that hybrid with spin–orbit coupling": 3.458}, "structure_before_relaxing_A": {"symbols": ["O", "O", "O", "O", "O", "O", "O", "O", "O", "O", "O", "O", "Sn", "Ti", "Ti", "Ti", "Ba", "Ba", "Ba", "Ba"], "cell": [[5.723, 0.0, 0.0], [0.0, 5.723, 0.0], [0.0, 0.0, 8.035018]], "positions": [[1.287675, 1.573825, -0.20087], [4.149175, 1.287675, 0.20087], [1.573825, 4.435325, -0.20087], [4.435325, 4.149175, 0.20087], [0.286158, 0.0, 2.008754], [2.575342, 2.8615, 2.008754], [1.287675, 1.573825, 4.218379], [4.149175, 1.287675, 3.816639], [1.573825, 4.435325, 4.218379], [4.435325, 4.149175, 3.816639], [-0.286158, 0.0, 6.026263], [3.147658, 2.8615, 6.026263], [0.0, 0.0, 0.0], [2.8615, 2.8615, 0.0], [0.0, 0.0, 4.017509], [2.8615, 2.8615, 4.017509], [2.8615, 0.0, 2.008754], [0.0, 2.8615, 2.008754], [2.8615, 0.0, 6.026263], [0.0, 2.8615, 6.026263]]}, "structure_after_relaxing_A": {"symbols": ["O", "O", "O", "O", "O", "O", "O", "O", "O", "O", "O", "O", "Sn", "Ti", "Ti", "Ti", "Ba", "Ba", "Ba", "Ba"], "cell": [[5.723, 0.0, 0.0], [0.0, 5.723, 0.0], [4e-06, -1e-05, 8.03288]], "positions": [[1.467087, 1.467087, 8.032849], [4.255893, 1.467074, 2.4e-05], [1.467111, 4.255916, 8.032855], [4.255917, 4.255902, 3.1e-05], [3.3e-05, 0.0, 2.068194], [2.861471, 2.861507, 2.028311], [1.431568, 1.431584, 4.016451], [4.291428, 1.431575, 4.016434], [1.431576, 4.291414, 4.016446], [4.291436, 4.291405, 4.016429], [5.722972, -1.1e-05, 5.964685], [2.861534, 2.861482, 6.004569], [0.0, -0.0, -0.0], [2.8615, 2.8615, -0.0], [2e-06, -5e-06, 4.01644], [2.861502, 2.861495, 4.01644], [2.861515, -1.3e-05, 2.040022], [-1.2e-05, 2.861485, 2.039996], [2.86149, 2e-06, 5.992858], [1.7e-05, 2.861505, 5.992884]]}}, {"material": "SrSnO₃", "is_an_ordered_model_of_an_alloy": false, "strains_along_the_cell_vectors_in_the_plane_percent": [0.0, 0.0], "principal_strains_in_the_plane_percent": [0.0, 0.0], "strain_along_the_growth_percent": -0.06, "mean_bonds_A": {"Sn–O": 2.06}, "mean_B_O_B_angles_degrees": {"in the plane": 158.3, "across the plane": 158.1}, "electronic_permittivity_r2scan": 3.98, "share_of_exact_exchange": 0.251, "orbitals_of_the_edges_r2scan": {"valence": {"O 2p": 0.992, "Sr 4p": 0.006}, "conduction": {"O 2s": 0.236, "O 2p": 0.208, "Sn 5s": 0.456, "Sr 4s": 0.007, "Sr 5s": 0.092}}, "gap_eV": {"r²SCAN": 2.631, "HSE06": 3.542, "dielectric-dependent hybrid": 4.276, "that hybrid with spin–orbit coupling": 4.281}, "structure_before_relaxing_A": {"symbols": ["O", "O", "O", "O", "O", "O", "O", "O", "O", "O", "O", "O", "Sn", "Sn", "Sn", "Sn", "Sr", "Sr", "Sr", "Sr"], "cell": [[5.723, 0.0, 0.0], [0.0, 5.723, 0.0], [0.0, 0.0, 8.094]], "positions": [[1.287675, 1.573825, -0.202339], [4.149175, 1.287675, 0.202339], [1.573825, 4.435325, -0.202339], [4.435325, 4.149175, 0.202339], [0.286166, 0.0, 2.0235], [2.575334, 2.8615, 2.0235], [1.287675, 1.573825, 4.249339], [4.149175, 1.287675, 3.844661], [1.573825, 4.435325, 4.249339], [4.435325, 4.149175, 3.844661], [-0.286166, 0.0, 6.0705], [3.147666, 2.8615, 6.0705], [0.0, 0.0, 0.0], [2.8615, 2.8615, 0.0], [0.0, 0.0, 4.047], [2.8615, 2.8615, 4.047], [2.8615, 0.0, 2.0235], [0.0, 2.8615, 2.0235], [2.8615, 0.0, 6.0705], [0.0, 2.8615, 6.0705]]}, "structure_after_relaxing_A": {"symbols": ["O", "O", "O", "O", "O", "O", "O", "O", "O", "O", "O", "O", "Sn", "Sn", "Sn", "Sn", "Sr", "Sr", "Sr", "Sr"], "cell": [[5.723, 0.0, 0.0], [0.0, 5.723, 0.0], [0.0, 0.0, 8.089537]], "positions": [[1.243903, 1.615774, 7.803698], [4.105403, 1.245726, 0.285839], [1.617597, 4.477274, 7.803698], [4.479097, 4.107226, 0.285839], [0.38416, 0.076092, 2.022384], [2.47734, 2.937592, 2.022384], [1.243903, 1.615774, 4.330608], [4.105403, 1.245726, 3.758929], [1.617597, 4.477274, 4.330608], [4.479097, 4.107226, 3.758929], [5.33884, -0.076092, 6.067153], [3.24566, 2.785408, 6.067153], [0.0, 0.0, -0.0], [2.8615, 2.8615, -0.0], [-0.0, 0.0, 4.044769], [2.8615, 2.8615, 4.044769], [2.892675, -0.151391, 2.022384], [-0.031175, 2.710109, 2.022384], [2.830325, 0.151391, 6.067153], [0.031175, 3.012891, 6.067153]]}}], "superlattice": {"thicknesses_A": {"BaSn₀.₂₅Ti₀.₇₅O₃": 22.1, "SrSnO₃": 26.3}, "atoms_held": [1, 3, 6, 8, 11, 14, 17, 20, 23, 26, 29, 31, 34, 36, 39, 42, 45, 48, 51, 53, 56, 59, 63, 66, 70, 73, 76, 79, 82, 85, 89, 92, 95, 98, 102, 105, 108, 111, 115, 118], "structure_before_relaxing_A": {"symbols": ["O", "O", "O", "O", "O", "O", "O", "O", "O", "O", "O", "O", "O", "O", "O", "O", "O", "O", "O", "O", "O", "O", "O", "O", "O", "O", "O", "O", "O", "O", "O", "O", "O", "Sn", "Sn", "Sn", "Ti", "Ti", "Ti", "Ti", "Ti", "Ti", "Ti", "Ti", "Ba", "Ba", "Ba", "Ba", "Ba", "Ba", "Ba", "Ba", "Ba", "Ba", "Ba", "O", "O", "O", "O", "O", "O", "O", "O", "O", "O", "O", "O", "O", "O", "O", "O", "O", "O", "O", "O", "O", "O", "O", "O", "O", "O", "O", "O", "O", "O", "O", "O", "O", "O", "O", "O", "O", "O", "O", "Sn", "Sn", "Sn", "Sn", "Sn", "Sn", "Sn", "Sn", "Sn", "Sn", "Sn", "Sn", "Sn", "Sr", "Sr", "Sr", "Sr", "Sr", "Sr", "Sr", "Sr", "Sr", "Sr", "Sr", "Sr", "Sr"], "cell": [[5.723, 0.0, 0.0], [0.0, 5.723, 0.0], [1.1e-05, -2.8e-05, 48.381415]], "positions": [[1.467094, 1.46707, 48.381384], [1.467087, 1.467087, 8.032849], [1.467091, 1.467077, 16.065729], [4.255897, 1.467064, 8.032904], [4.255901, 1.467054, 16.065784], [1.467118, 4.255899, 48.38139], [1.467111, 4.255916, 8.032855], [1.467115, 4.255906, 16.065735], [4.255921, 4.255892, 8.032911], [4.255925, 4.255882, 16.065791], [3.3e-05, 0.0, 2.068194], [3.7e-05, 5.72299, 10.101074], [4.1e-05, 5.72298, 18.133954], [2.861471, 2.861507, 2.028311], [2.861475, 2.861497, 10.061191], [2.861479, 2.861487, 18.094071], [1.431568, 1.431584, 4.016451], [1.431572, 1.431574, 12.049331], [1.431576, 1.431564, 20.082211], [4.291428, 1.431575, 4.016434], [4.291432, 1.431565, 12.049314], [4.291436, 1.431555, 20.082194], [1.431576, 4.291414, 4.016446], [1.43158, 4.291404, 12.049326], [1.431584, 4.291394, 20.082206], [4.291436, 4.291405, 4.016429], [4.29144, 4.291395, 12.049309], [4.291444, 4.291385, 20.082189], [5.722972, 5.722989, 5.964685], [5.722976, 5.722979, 13.997565], [2.861534, 2.861482, 6.004569], [2.861538, 2.861472, 14.037449], [2.861542, 2.861462, 22.070329], [-0.0, 0.0, 0.0], [4e-06, 5.72299, 8.03288], [8e-06, 5.72298, 16.06576], [2.861504, 2.86149, 8.03288], [2.861508, 2.86148, 16.06576], [2e-06, 5.722995, 4.01644], [6e-06, 5.722985, 12.04932], [1e-05, 5.722975, 20.0822], [2.861502, 2.861495, 4.01644], [2.861506, 2.861485, 12.04932], [2.86151, 2.861475, 20.0822], [2.861515, 5.722987, 2.040022], [2.861519, 5.722977, 10.072902], [2.861523, 5.722967, 18.105782], [5.722988, 2.861485, 2.039996], [5.722992, 2.861475, 10.072876], [5.722996, 2.861465, 18.105756], [2.86149, 2e-06, 5.992858], [2.861494, -8e-06, 14.025738], [1.7e-05, 2.861505, 5.992884], [2.1e-05, 2.861495, 14.025764], [2.5e-05, 2.861485, 22.058644], [1.243914, 1.615746, 23.826965], [1.243914, 1.615746, 31.916502], [1.243914, 1.615746, 40.006039], [4.105414, 1.245698, 24.398643], [4.105414, 1.245698, 32.48818], [4.105414, 1.245698, 40.577717], [4.105403, 1.245726, 0.285839], [1.617608, 4.477247, 23.826965], [1.617608, 4.477247, 31.916502], [1.617608, 4.477246, 40.006039], [4.479108, 4.107198, 24.398643], [4.479108, 4.107198, 32.48818], [4.479108, 4.107198, 40.577717], [4.479097, 4.107226, 0.285839], [0.384171, 0.076064, 26.135188], [0.384171, 0.076064, 34.224725], [0.384171, 0.076064, 42.314262], [2.477351, 2.937564, 26.135188], [2.477351, 2.937564, 34.224725], [2.477351, 2.937564, 42.314262], [1.243914, 1.615746, 28.443412], [1.243914, 1.615746, 36.532949], [1.243914, 1.615746, 44.622486], [4.105414, 1.245698, 27.871733], [4.105414, 1.245698, 35.96127], [4.105414, 1.245698, 44.050807], [1.617608, 4.477247, 28.443412], [1.617608, 4.477247, 36.532949], [1.617608, 4.477247, 44.622486], [4.479108, 4.107198, 27.871733], [4.479108, 4.107198, 35.96127], [4.479108, 4.107198, 44.050807], [5.338851, 5.64688, 22.09042], [5.338851, 5.64688, 30.179957], [5.338851, 5.646881, 38.269494], [5.338851, 5.64688, 46.359031], [3.245671, 2.78538, 30.179957], [3.245671, 2.78538, 38.269494], [3.245671, 2.78538, 46.359031], [1.1e-05, 5.722972, 24.112804], [1.1e-05, 5.722972, 32.202341], [1.1e-05, 5.722972, 40.291878], [2.861511, 2.861472, 24.112804], [2.861511, 2.861472, 32.202341], [2.861511, 2.861472, 40.291878], [2.8615, 2.8615, -0.0], [1.1e-05, 5.722973, 28.157573], [1.1e-05, 5.722972, 36.24711], [1.1e-05, 5.722972, 44.336647], [2.861511, 2.861472, 28.157573], [2.861511, 2.861472, 36.24711], [2.861511, 2.861472, 44.336647], [2.892686, 5.571582, 26.135188], [2.892686, 5.571582, 34.224725], [2.892686, 5.571582, 42.314262], [5.691836, 2.710082, 26.135188], [5.691836, 2.710082, 34.224725], [5.691836, 2.710082, 42.314262], [2.830336, 0.151363, 22.09042], [2.830336, 0.151363, 30.179957], [2.830336, 0.151363, 38.269494], [2.830336, 0.151363, 46.359031], [0.031186, 3.012863, 30.179957], [0.031186, 3.012864, 38.269494], [0.031186, 3.012864, 46.359031]]}, "structure_after_relaxing_A": {"symbols": ["O", "O", "O", "O", "O", "O", "O", "O", "O", "O", "O", "O", "O", "O", "O", "O", "O", "O", "O", "O", "O", "O", "O", "O", "O", "O", "O", "O", "O", "O", "O", "O", "O", "Sn", "Sn", "Sn", "Ti", "Ti", "Ti", "Ti", "Ti", "Ti", "Ti", "Ti", "Ba", "Ba", "Ba", "Ba", "Ba", "Ba", "Ba", "Ba", "Ba", "Ba", "Ba", "O", "O", "O", "O", "O", "O", "O", "O", "O", "O", "O", "O", "O", "O", "O", "O", "O", "O", "O", "O", "O", "O", "O", "O", "O", "O", "O", "O", "O", "O", "O", "O", "O", "O", "O", "O", "O", "O", "O", "Sn", "Sn", "Sn", "Sn", "Sn", "Sn", "Sn", "Sn", "Sn", "Sn", "Sn", "Sn", "Sn", "Sr", "Sr", "Sr", "Sr", "Sr", "Sr", "Sr", "Sr", "Sr", "Sr", "Sr", "Sr", "Sr"], "cell": [[5.723, 0.0, 0.0], [0.0, 5.723, 0.0], [1.1e-05, -2.8e-05, 48.381415]], "positions": [[1.335496, 1.541924, 48.162505], [1.467087, 1.467087, 8.032849], [1.4676, 1.467694, 16.060062], [4.255897, 1.467064, 8.032904], [4.259074, 1.469452, 16.074957], [1.525983, 4.404457, 48.162425], [1.467111, 4.255916, 8.032855], [1.469478, 4.258226, 16.056021], [4.255921, 4.255892, 8.032911], [4.259998, 4.253991, 16.072309], [0.094589, -0.017648, 2.06386], [3.7e-05, 5.72299, 10.101074], [0.003037, 5.717353, 18.137117], [2.766033, 2.844926, 2.065891], [2.861475, 2.861497, 10.061191], [2.818781, 2.866904, 18.08326], [1.409812, 1.369682, 4.057926], [1.431572, 1.431574, 12.049331], [1.390095, 1.377554, 20.140426], [4.336854, 1.369671, 3.99918], [4.291432, 1.431565, 12.049314], [4.238774, 1.468437, 20.03613], [1.453087, 4.229628, 4.061443], [1.43158, 4.291404, 12.049326], [1.379535, 4.339375, 20.150597], [4.245112, 4.228135, 4.003462], [4.29144, 4.291395, 12.049309], [4.20991, 4.280797, 20.060592], [5.709981, 5.696073, 5.973422], [5.722976, 5.722979, 13.997565], [2.871027, 2.841998, 6.020963], [2.861538, 2.861472, 14.037449], [2.95091, 2.805918, 22.027898], [-0.010958, 0.020918, -0.035749], [4e-06, 5.72299, 8.03288], [0.003326, 5.723927, 16.069952], [2.861504, 2.86149, 8.03288], [2.861818, 2.863799, 16.066902], [0.018372, 5.860928, 4.015697], [6e-06, 5.722985, 12.04932], [0.129237, 5.730465, 20.108414], [2.844043, 2.997021, 4.04153], [2.861506, 2.861485, 12.04932], [3.009809, 2.868195, 20.074564], [2.871769, 5.74344, 2.053348], [2.861519, 5.722977, 10.072902], [2.885157, 5.726567, 18.090766], [5.713486, 2.88423, 2.053418], [5.722992, 2.861475, 10.072876], [5.75669, 2.864423, 18.092694], [2.86724, 0.028617, 6.015457], [2.861494, -8e-06, 14.025738], [-0.007207, 2.885904, 6.015831], [2.1e-05, 2.861495, 14.025764], [0.032861, 2.88392, 22.037766], [1.259703, 1.599848, 23.998979], [1.243914, 1.615746, 31.916502], [1.24536, 1.614152, 39.997964], [4.117403, 1.232172, 24.272252], [4.105414, 1.245698, 32.48818], [4.106178, 1.246349, 40.570042], [4.198195, 1.350394, 0.100826], [1.676716, 4.516584, 23.870288], [1.617608, 4.477247, 31.916502], [1.61615, 4.475631, 39.997975], [4.493424, 4.093541, 24.306896], [4.479108, 4.107198, 32.48818], [4.478378, 4.107895, 40.569991], [4.38832, 4.212693, 0.100093], [0.331664, 0.023932, 26.13625], [0.384171, 0.076064, 34.224725], [0.380517, 0.075949, 42.29569], [2.537193, 2.953244, 26.130983], [2.477351, 2.937564, 34.224725], [2.48118, 2.937538, 42.296321], [1.233715, 1.626251, 28.405526], [1.243914, 1.615746, 36.532949], [1.221857, 1.636908, 44.57932], [4.095608, 1.233442, 27.866829], [4.105414, 1.245698, 35.96127], [4.090438, 1.229219, 44.057705], [1.627275, 4.484305, 28.434559], [1.617608, 4.477247, 36.532949], [1.639585, 4.498559, 44.579273], [4.498006, 4.087268, 27.900955], [4.479108, 4.107198, 35.96127], [4.494076, 4.090467, 44.057756], [5.5279, 5.727941, 22.029316], [5.344428, 5.655869, 30.18073], [5.338851, 5.646881, 38.269494], [5.405173, 5.672896, 46.32319], [3.239828, 2.775779, 30.180312], [3.245671, 2.78538, 38.269494], [3.178022, 2.811283, 46.32646], [0.028323, 5.702912, 24.10512], [1.1e-05, 5.722972, 32.202341], [-0.000668, 5.72287, 40.282625], [2.858342, 2.852176, 24.101547], [2.861511, 2.861472, 32.202341], [2.862144, 2.861364, 40.28301], [2.872672, 2.882185, -0.028564], [-0.0055, 5.718366, 28.159133], [1.1e-05, 5.722972, 36.24711], [0.009527, 5.719876, 44.310038], [2.869646, 2.86466, 28.157436], [2.861511, 2.861472, 36.24711], [2.852026, 2.858419, 44.311764], [2.877772, 5.595304, 26.095842], [2.892686, 5.571582, 34.224725], [2.891684, 5.56982, 42.303686], [5.710181, 2.715843, 26.138222], [5.691836, 2.710082, 34.224725], [5.692871, 2.708415, 42.303594], [2.915234, 0.047389, 21.987717], [2.83117, 0.151355, 30.176953], [2.830336, 0.151363, 38.269494], [2.85916, 0.112751, 46.350865], [0.032443, 3.010488, 30.175539], [0.031186, 3.012864, 38.269494], [0.001929, 2.973966, 46.350863]]}}, "run_times": ["r²SCAN relaxation of a strained layer in the DFT code, 4 runs (20 atoms): 24 to 71 s each on 16 vCPUs (AMD EPYC, Intel Xeon).", "r²SCAN bands and permittivity of a strained layer in the DFT code, 2 runs (20 atoms): 63 to 84 s each on 16 vCPUs (AMD EPYC, Intel Xeon).", "r²SCAN, HSE06, dielectric-dependent hybrid and spin–orbit levels of a strained layer in the DFT code, 2 runs (20 atoms): 117 to 184 s each on 16 vCPUs (Intel Xeon).", "r²SCAN relaxation of the superlattice (120 atoms): 278 s on 16 vCPUs (Intel Xeon)."]}